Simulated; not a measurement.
{"formula": "BiF5", "space_group": "I4/m", "property": "point defect", "of": {"defect": "interstitial Bi"}, "method": {"name": "r²SCAN+rVV10 supercell at one k-point, searched from several starting structures in PBEsol, corrected for its size, and set against HSE06's band edges", "program": "VASP 6.6.1, with our DFT code for the band edges and the permittivity, and pydefect 0.10.1 for the correction", "known_error": "This sort of defect wasn't checked systematically, but donors' levels deeper than 0.1 eV were 0.4 eV from measured ones on average, and anion vacancies' 0.6 eV; formation energies were 0.5 eV off for Schottky and Frenkel pairs, nearly all in halides, and a like calculation of neutral oxygen vacancies was 0.8 eV off."}, "notes": ["Charges from +3 to +1 were calculated, in a supercell of 60 atoms whose images lie 9.9 Å apart. There, at one mean-value k-point, away from Γ, VASP relaxed twelve defect structures with PBEsol, and then, with r²SCAN+rVV10, the best at each charge that the defect held. A relaxation stops, often at its first step in the second functional, once it is predicted to gain under 4 meV more in the first or 8 meV in the second, and that gain is counted. One that runs out of steps may have up to 50 meV left. The size correction (after Kumagai and Oba) uses a static permittivity of 4.3 to 12.9 by axis.", "The band edges are HSE06's, by our DFT code, 4.1 eV apart. Aligned by the mean electrostatic potential, HSE06's valence-band top lies 1.08 eV below r²SCAN+rVV10's, and its conduction-band bottom 0.39 eV above r²SCAN+rVV10's, whose gap is 2.65 eV with the supercell's settings. These values leave out spin–orbit coupling, which widens the ground state's gap by 0.04 eV. Unless it is said below, a deep level stays put while those edges move, so its depth changes by that edge's shift.", "Only its likeliest places were calculated, so a lower one may have been missed.", "The remaining notes are on the crystal's structure and ground state.", "The gap of a halide in r²SCAN+rVV10 is typically 25 to 35% too narrow, by our tests."], "caution": "Some of these results are doubtful; see the notes after them.", "structure": {"cell": {"a": 6.29, "c": 4.26}, "sites": [["Bi", "2a", 0, 0, 0], ["F", "2b", 0, 0, 0.5], ["F", "8h", 0.1019, 0.2955, 0]], "relaxed_in": "r²SCAN+rVV10", "starting_structure": "a measured one from the Crystallography Open Database"}, "values": {"stable_charges": null, "transition_levels": null, "formation_energy_with_fermi_level_at_valence_band_top_eV": null, "formation_energy_with_fermi_level_in_mid_gap_eV": null}, "ground_state": {"method": "r²SCAN+rVV10", "program": "our DFT code", "energy_above_hull_meV_per_atom": 0, "magnetic_order": "none"}, "notes_on_the_results": {"notes": ["The defect's levels aren't settled, since at a charge of +3 and +1 the whole cell rearranged. Started from the same rearrangement, the perfect supercell gains nothing that matters in PBEsol, so the rearrangement is the defect's own, and reaches too far for this cell.", "These further numbers aren't settled. States at a charge of +3 and +1 aren't counted, since the whole cell rearranged. If they are counted, then by r²SCAN+rVV10's own states, at +3 and +1, (+3/+1) lies 1.32 eV above the valence-band top. The formation energy in mid-gap is then −0.11 eV, under the conditions of growth that favour the defect most.", "The remaining notes are on the crystal's structure and ground state.", "Its volume ends 8% smaller than in the measured structure from which it began. The calculation leaves out thermal and zero-point expansion.", "Learned potentials relaxed some other structures of this formula and put them higher, and DFT didn't calculate them, so one may still be lower."]}, "run_times": {"this_property": ["Our DFT code, r²SCAN single point, 2 runs (6 atoms): 6 s (108 k-points) and 7 s (500 k-points) on 4 vCPUs (AMD EPYC).", "Our DFT code, r²SCAN single point with band energies, 3 runs (6 atoms): from 6 s (108 k-points, bands at 16 k-points) to 7 s (7×7×7 k-mesh, bands at 4 k-points) on 4 vCPUs (AMD EPYC), summing to 20 s.", "Our DFT code, HSE06 single point with band energies (6 atoms, 6×6×6 k-mesh, bands at 1 k-point): 26 s on 16 vCPUs (AMD EPYC).", "Our DFT code, r²SCAN DFPT Γ-point phonons, permittivity and Born charges with their ground state (6 atoms, 108 k-points, further k-points of its own for the field's response): 26 s on 4 vCPUs (AMD EPYC).", "pydefect, finite-size charge corrections, 14 runs: 3 to 4 s each on 4 vCPUs (AMD EPYC), summing to 43 s.", "Its runs, timed or not, include those on the perfect crystal, and any on an element, but not those behind its hull of competing phases."]}}